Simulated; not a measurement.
{"formula": "PrCdTl", "space_group": "P6_3/mmc", "property": "Bader charges", "method": {"name": "r²SCAN, with Bader's analysis of the density", "program": "our DFT code", "known_error": "In our tests on ten compounds of lanthanides with 4f in the core, our DFT code's charge on the lanthanide was 0.03 to 0.08 e higher than VASP's, and no other element's differed by more."}, "notes": ["A Bader charge is not an oxidation state: in a salt it's usually smaller, and in an alloy it also counts how the atoms share the space.", "Our own script averages the atoms' charges, and gives any maximum of the density on a bond between two like atoms of a non-metal or metalloid to those atoms.", "Electrons between the atoms, as in an electride, count as an atom's unless the density has a maximum there.", "The values leave out spin–orbit coupling.", "The remaining notes are on the crystal's structure and ground state.", "A real form can lie above another if it is made at high pressure or temperature. DFT can also misrank two forms, as r²SCAN puts rutile above anatase, and hcp Co above bcc.", "Pr is calculated as trivalent, with its 4f electrons held in the core, so their moment and levels are left out. Its PAW file is pslibrary's, regenerated with an added f projector that was set by agreement with VASP.", "The ground state's values with spin–orbit coupling are our DFT code's without it, plus the changes that VASP finds in r²SCAN, since our DFT code can't add it with our PAW files that hold 4f electrons in the core."], "caution": "The crystal's structure or ground state is in some doubt; see the notes after the results.", "structure": {"cell": {"a": 4.972, "c": 7.659}, "sites": [["Pr", "2a", 0, 0, 0], ["Cd", "2c", "1/3", "2/3", 0.25], ["Tl", "2d", "1/3", "2/3", 0.75]], "relaxed_in": "r²SCAN", "starting_structure": "a calculated one from the Materials Project"}, "values": {"mean_charges_e": {"Pr": 1.36, "Cd": -0.35, "Tl": -1.01}, "mean_basin_volumes_Å3": {"Pr": 24.1, "Cd": 25.5, "Tl": 32.5}}, "ground_state": {"method": "r²SCAN", "program": "our DFT code", "energy_above_hull_meV_per_atom": 53, "magnetic_order_without_4f_moments": "ferromagnetic", "kind_of_order_is_decided_in_this_method": false}, "notes_on_the_results": {"notes": ["The remaining notes are on the crystal's structure and ground state.", "The crystal lies 53 meV per atom above another structure of this formula, one from OQMD in space group P6_3mc.", "DFT often gives a metal weak moments, outside its 4f shells, that the real one lacks, so this one's may not be real."]}, "run_times": {"this_property": ["Our DFT code, r²SCAN single point with Bader charges (6 atoms, 700 k-points, spin-polarised): 63 s on 4 vCPUs (AMD EPYC)."]}}